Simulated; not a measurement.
{"formula": "Ti2CrCoPt2Al2", "space_group": "P-4m2", "property": "relaxed structure and formation energy", "method": {"name": "r²SCAN", "program": "dft", "known_error": "On magnetic metals in our tests, it missed measured formation enthalpies by 0.08 eV per atom and volumes by 2% on average. Its competing phases and elements may have used any of our builds. Put on one zero, their energies agreed within 0.13 meV per atom in nine of ten, but about one magnetic run in fifty ended in another state."}, "notes": ["A learned potential took the relaxation's first steps, and DFT finished it. No distortion of lower symmetry was looked for, except any that an order of spins or orbitals brings, so the crystal may be unstable against one.", "The values with spin–orbit coupling rest on a further run, with no atom moved and the spins started along c. All the others leave it out.", "The hull is built from a list of measured and predicted phases of these elements, in the same method. Most of those were relaxed by a learned potential and then loosely by DFT, which in a few left the potential's cell as it was.", "In our tests the cohesive energies of 22 transition metals missed by 0.4 eV per atom on average, and a compound carries its elements' errors in proportion.", "The states at the Fermi level are averaged over about 0.1 eV.", "A label such as Pt1 counts that element's sites, in the structure's order.", "Our list of phases has no other structure of this formula, so none was compared.", "r²SCAN puts the magnetic metals Cr, Fe and Co too low in energy beside many of their compounds, so one that has been made can seem unstable, most of all where that element is among its competing phases. In our tests, the formation energies of CoSb, Co₂P, Zr₂Co, HfCo₂, FeGe, FeSi and Cr₃Si lay about 0.1 to 0.2 eV per atom above measured ones, but those of Pt's alloys with Cr or Fe (CrPt₃, FePt, FePt₃ and Fe₃Pt) lay about as far below.", "r²SCAN can give a metal moments that are too large, or that the real one lacks, and can choose the wrong order."], "values": {"formation_energy_eV_per_atom": -0.755, "energy_above_hull_meV_per_atom": 33, "cohesive_energy_eV_per_atom": 5.27, "band_gap_eV": 0.0, "states_at_fermi_level_per_eV_per_atom": 0.37, "unenhanced_sommerfeld_coefficient_mJ_per_K2_per_mol_of_atoms": 0.87, "density_g_per_cm3": 9.69, "volume_Å3_per_atom": 13.95, "magnetic_order": "ferrimagnetic", "kind_of_order_is_decided_in_this_method": true, "net_moment_μB_per_formula_unit": 1.0, "formation_energy_with_spin_orbit_eV_per_atom": -0.754, "band_gap_with_spin_orbit_eV": 0.0, "states_at_fermi_level_with_spin_orbit_per_eV_per_atom": 0.36, "dimensions_of_bonding": 3, "is_polar": false, "nearest_neighbours_Å": {"Co–Al": 2.62, "Pt–Al": 2.62, "Ti–Cr": 2.62, "Ti–Pt": 2.62}, "neighbours": {"Ti": "2 Cr at 2.62 Å, 4 Pt (2 at 2.62 and 2 at 2.63 Å), 2 Co at 2.63 Å and 6 Al (4 at 3.02 and 2 at 3.05 Å)", "Cr": "4 Ti at 2.62 Å, 4 Al at 2.64 Å and 6 Pt (4 at 3.02 and 2 at 3.05 Å)", "Co": "4 Al at 2.62 Å, 4 Ti at 2.63 Å and 6 Pt (4 at 3.02 and 2 at 3.05 Å)", "Pt1": "4 Ti at 2.62 Å, 4 Al at 2.64 Å, 4 Cr at 3.02 Å and 2 Co at 3.05 Å", "Pt2": "4 Al at 2.62 Å, 4 Ti at 2.63 Å, 4 Co at 3.02 Å and 2 Cr at 3.05 Å", "Al": "2 Co at 2.62 Å, 4 Pt (2 at 2.62 and 2 at 2.64 Å), 2 Cr at 2.64 Å and 6 Ti (4 at 3.02 and 2 at 3.05 Å)"}, "lowest_mixture_of_other_formulas": [{"formula": "TiPtAl", "space_group": "P-62c", "share_of_atoms": 0.281, "formation_energy_eV_per_atom": -0.994, "structure_is_by_analogy": true}, {"formula": "Co2TiAl", "space_group": "Fm-3m", "share_of_atoms": 0.25, "formation_energy_eV_per_atom": -0.604, "structure_is_from": "the Materials Project"}, {"formula": "TiPt", "space_group": "P2_1/m", "share_of_atoms": 0.188, "formation_energy_eV_per_atom": -1.005, "structure_is_by_analogy": true}, {"formula": "Pt2Al3", "space_group": "P-3m1", "share_of_atoms": 0.156, "formation_energy_eV_per_atom": -1.083, "structure_is_from": "the Materials Project"}, {"formula": "Cr", "share_of_atoms": 0.125}], "energy_above_that_mixture_meV_per_atom": 33}, "structure": {"cell": {"a": 4.276, "c": 6.102}, "sites": [["Ti", "2g", 0, 0.5, 0.2477], ["Cr", "1a", 0, 0, 0], ["Co", "1c", 0.5, 0.5, 0.5], ["Pt", "1b", 0.5, 0.5, 0], ["Pt", "1d", 0, 0, 0.5], ["Al", "2g", 0, 0.5, 0.7475]], "relaxed_in": "r²SCAN", "before_relaxation": {"source": "a calculated one from the Open Quantum Materials Database", "space_group": "P-4m2", "cell": {"a": 4.281, "c": 6.095}, "sites": [["Ti", "2g", 0, 0.5, 0.2456], ["Cr", "1a", 0, 0, 0], ["Co", "1c", 0.5, 0.5, 0.5], ["Pt", "1b", 0.5, 0.5, 0], ["Pt", "1d", 0, 0, 0.5], ["Al", "2g", 0, 0.5, 0.7483]]}}, "notes_on_the_results": {"notes": ["The formation energy is relative to ω-Ti (lower in r²SCAN than its usual form), antiferromagnetic bcc Cr, ferromagnetic fcc Co (lower in r²SCAN than its usual form), fcc Pt and fcc Al."]}, "run_times": {"relaxation_and_ground_state": ["The learned potential PET-OMat, first guess at the structure, which DFT may not use (8 atoms): 7 s on 4 vCPUs (Intel Xeon).", "r²SCAN single point (8 atoms, 96 k-points, spin-polarised): 72 s on 4 vCPUs (Intel Xeon).", "r²SCAN relaxation, 4 runs (8 atoms, spin-polarised): from 13 s (294 k-points, 7 steps) to 90 s (720 k-points, 12 steps) on 16 vCPUs, summing to 2.6 min.", "r²SCAN single point, 11 runs: from 11 s (8 atoms, 256 k-points, light settings) to 83 s (8 atoms, 720 k-points, spin-polarised) on 4 vCPUs (Intel Xeon), summing to 7.5 min.", "r²SCAN single point, 6 runs (spin-polarised, light settings): from 21 s (16 atoms, 128 k-points) to 54 s (32 atoms, 64 k-points) on 16 vCPUs (Intel Xeon), summing to 2.9 min.", "r²SCAN single point with band energies (8 atoms, 768 k-points, bands at 193 k-points, spin-polarised): 32 s on 16 vCPUs (Intel Xeon).", "r²SCAN single point with band energies (8 atoms, 768 k-points, bands at 6 k-points, spin-polarised): 96 s on 4 vCPUs (Intel Xeon).", "r²SCAN single point with density of states (8 atoms, 245 k-points, 1,960-point k-mesh for the density of states, spin-polarised): 8 s on 16 vCPUs (Intel Xeon).", "r²SCAN+SOC single point with density of states (8 atoms, 245 k-points, 1,960-point k-mesh for the density of states): 77 s on 16 vCPUs (Intel Xeon).", "Together these used 2.7 vCPU-hours."]}}